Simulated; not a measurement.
{"formula": "Cs2IrO2F4", "space_group": "C2/m", "property": "magnetic ground state among collinear orders", "method": {"name": "r²SCAN", "program": "The DFT code, and the DFT code for spin–orbit coupling, in r²SCAN's locally collinear form", "known_error": "On insulators without a U in our tests, it told rightly whether a magnet has a net moment or is an antiferromagnet in 124 of 135, missed measured ordered moments by 0.4 μB on average, and gave an order to 9 of 22 that really have none. Its competing phases and elements may have used any of our builds. Put on one zero, their energies agreed within 0.13 meV per atom in nine of ten, but about one magnetic run in fifty ended in another state."}, "notes": ["The moments are spins alone, and a site's is that within a sphere whose radius is about 0.4 of its atom's shortest bond.", "The values with spin–orbit coupling rest on a further run, with no atom moved and the spins started along c. All the others leave it out."], "caution": "Some of these results are doubtful; see the notes after them.", "structure": {"cell": {"a": 10.746, "b": 6.318, "c": 4.985, "beta": 90.61}, "sites": [["Cs", "4i", 0.3335, 0, 0.7022], ["Ir", "2a", 0, 0, 0], ["O", "4i", 0.1347, 0, 0.2113], ["F", "8j", 0.0758, 0.2269, 0.7876]], "relaxed_in": "r²SCAN", "starting_structure": "a calculated one from the Alexandria database"}, "values": {"magnetic_order": "antiferromagnetic", "kind_of_order_is_decided_in_this_method": true, "net_moment_μB_per_formula_unit": 0.0, "site_moments_μB": {"Ir": [0.3, -0.3], "O": [0.22, -0.22]}, "with_spin_orbit": {"sizes_of_spin_moments_μB": {"Ir": 0.12, "O": 0.1}}, "without_it_on_the_same_k_points": {"sizes_of_spin_moments_μB": {"Ir": 0.3, "O": 0.22}}, "list_of_orders": [{"order": "the ground state's order (spins opposed in all of the Ir–Ir pairs at 4.99 Å and half at 6.23 Å)", "energy_meV_per_magnetic_atom": -2.9}, {"order": "spins opposed in none of the Ir–Ir pairs at 4.99 Å and half at 6.23 Å", "energy_meV_per_magnetic_atom": -2.8}, {"order": "spins opposed in all of the Ir–Ir pairs at 4.99 Å and none at 6.23 Å", "energy_meV_per_magnetic_atom": -0.2}, {"order": "parallel spins", "energy_meV_per_magnetic_atom": 0}]}, "ground_state": {"method": "r²SCAN", "program": "The DFT code, and the DFT code for spin–orbit coupling, in r²SCAN's locally collinear form", "energy_above_hull_meV_per_atom": 16}, "notes_on_the_results": {"notes": ["The two runs' gaps are 0.66 eV with the coupling and 0.38 eV without it, and the gap that is given adds that change to the ground state's own. The spins' common axis was held where it started, and another may be lower in energy.", "With spin–orbit coupling, Ir's spin density can point many ways within each atom, and r²SCAN has no unique form for that. The run with it takes the locally collinear form, which follows the spin's direction at each point. The gap and Ir's spin can depend strongly on that choice, and on the code. The projected form, which is the DFT code's default and takes only the spin along one axis, tends to give narrower gaps, and the multicollinear form wider ones. None is known to be the most accurate.", "The integral of the spin density's size, whatever its direction, is 1.06 μB per formula unit with the coupling and 1.09 without it.", "By their coarse meshes of k-points, the list's energies can be several meV off.", "Spins are opposed in all of the Ir–Ir pairs at 4.99 Å and in half at 6.23 Å. The spins form alternating (1 1 −1) layers, 3.7 Å apart.", "This is the lowest state found from seven collinear starts. The list's distances and energies, per Ir, are from rougher runs with fewer k-points, on the structure relaxed from parallel spins. With the full k-points, and relaxed only where that promised a gain, this state lies 2.9 meV per Ir below parallel spins. Relaxing this order promised next to no gain, so its structure is the one to which the parallel start relaxed. The list leaves out further states, from +0.3 up.", "In r²SCAN, a gap as narrow as this crystal's is often half the real one, or less."]}}